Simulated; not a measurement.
{"film": "amorphous In–Ga–Zn oxide (In:Ga:Zn = 1:1:2)", "defect": "an oxygen vacancy", "method": "Plane-wave PAW DFT in VASP 6.6.1, with the potentials In_d, Ga_d_GW, Zn, O and H, at 450 eV, in a periodic amorphous cell of about 72 metal atoms, made self-consistent at the one k-point (¼, ¼, ¼). Each run begins with a rough one in PBEsol, which in a charged cell gives a BRMIX warning, as it starts from neutral atoms. Every run is a single point at a structure that r²SCAN relaxed in our DFT code, in a cell that a learned potential had quenched. A defect's structure is a minimum from a search about one site. It needn't be the lowest there, nor its charge the stable one. The cell has one defect for about 100 O, and a uniform background cancels any charge. Its O are matched to the perfect film's by the least movement, which also names any vacant site, and a distance from the defect is from the nearest of that site and its H. The O K edge is the absorption of X-rays by one O's 1s electron, in the dipole approximation, as the mean of three polarisations. The cell is made self-consistent, without spin, with a whole 1s electron or half of one taken from that O and from the cell, in the meta-GGA r²SCAN or LAK. With that density held, the empty levels are found at four special k-points. A line's energy is its level, plus the cost in total energy of the whole hole in the same functional, plus one constant for each method, which puts crystalline ZnO's highest peak at 537.6 eV, the median of seven published spectra, which span 1.1 eV. Lines are Gaussians, 1 eV wide at half height, and there are no vibrations or excitations of a second electron. Everything is for 528 to 548 eV. The edge is where the cross-section first reaches 0.25 Mb, the mean energy is weighted by it, and a peak is a maximum that stands out by 3% of the highest. An initial-state shift is the depth of r²SCAN's 1s level with no hole, less the mean in the perfect cell. For that, the levels of the half of the atoms that lie furthest from the defect are aligned with the perfect cell's. The O is the hydroxyl's, or at a vacancy the one within 4 Å whose level the vacancy changes most, up or down. It's compared with the O at the same site of the perfect film. A film's spectrum would be the mean over all its O. In, Ga and Zn count as bonded to O within 2.65, 2.35 and 2.5 Å, and to H within 2.45, 2.2 and 2.25, and H to O within 1.3.", "film's_making": "The film is modelled by 8 cubic, periodic and stoichiometric cells of 162 atoms, with no surface and no hydrogen of their own. A learned potential cooled each from a melt, at 30 K/ps from 1,900 to 700 K, at no pressure. Most compositions were cooled more slowly, but those like this one then tend to crystallise. r²SCAN relaxed the cells to zero pressure, though a cube keeps a shear stress of about 1 GPa, and aged them: it put a vacancy (neutral, and +2) or a proton at each O, or a hydride beside each metal atom, relaxed, undid that and relaxed again, and kept any form that was over 0.04 eV lower with no O–O or metal–metal bond. A wider search can still find lower ones. A sputtered or ALD film isn't made so, and its structure may differ.", "known_errors": "At three sites in r²SCAN with a whole hole, a 3×3×3 mesh in place of the four k-points changed the cross-section by 1% on average, and moved the edge and peaks by at most 0.1 eV, though a faint peak can come or go. No larger cell was tried, and no second code has repeated a spectrum.", "lab_check": "Six measured peaks of crystalline β-Ga₂O₃, In₂O₃ and Mg(OH)₂ were compared with our nearest ones. On the scale that we had fixed beforehand, from the highest peaks of ZnO and MgO, r²SCAN's with a whole hole were 1.0 eV off on average, or 30% of the peaks' spacing, which misses our bar of 15%. That matched different peaks of MgO, so after seeing the spectra we set the scale here on ZnO alone. On it the miss is 0.5 eV (15%) with a whole hole in either functional, which is no fresh test. Half a hole does as well on the oxides, but gives no separate first peak in the hydroxide. The heights weren't checked, and we found no measured spectrum of a film like these or of a defect.", "series": "O K edges: oxygen vacancies in amorphous In–Ga–Zn oxide (In:Ga:Zn = 1:1:2)", "cell": {"name": "cell 8, site 79", "atoms_with_no_defect": "In18 Ga18 Zn36 O90", "side_Å": 12.73, "film's_density_g/cm³": 5.67}, "charge": "0", "metals_about_the_vacant_site_in_the_perfect_film": "Ga2Zn", "atoms_within_4_Å_of_the_defect_or_described_below,_by_their_numbers_in_this_cell,_xyz_in_Å": "the vacant site: 0.00 0.00 0.00; Zn 68: -1.16 -0.20 0.91; O 118: 0.43 0.74 1.45; Ga 20: -0.68 -1.06 -1.35; Ga 31: 1.46 1.55 0.11; O 131: 0.64 -0.32 -2.66; O 91: 0.64 2.46 -1.22; O 152: 0.17 -2.71 -1.10; O 159: 2.88 0.67 -0.64; Zn 63: 2.31 -0.86 -1.82; O 88: -2.59 1.05 1.48; O 139: -2.01 -1.76 1.72; Zn 57: 1.43 -2.95 0.39; Zn 64: 0.62 1.63 -2.97; O 84: -2.49 -1.45 -1.95; Ga 30: 0.99 1.98 2.72; O 95: -2.68 2.22 -0.95; In 7: -3.45 0.30 -1.13; O 146: 0.52 -2.94 2.12; O 93: 2.10 2.70 1.43; O 134: 2.96 -2.30 -0.71; Zn 70: 3.76 -0.91 0.56", "about_this_form": ["In r²SCAN this form's highest filled level lies 0.3 to 0.7 eV under the conduction edge. ", "The film doesn't go back once this defect is undone, so its changes include a lasting rearrangement."], "O": "atom 93", "is": "the most changed O within 4 Å", "neighbours_(and_how_many_O_each_metal_has)": "Ga at 1.85 Å (4 O), Ga at 1.87 Å (4 O), Zn at 1.89 Å (4 O)", "from_the_defect_Å": 3.71, "in_the_perfect_film": "Ga at 1.82 Å (4 O), Ga at 1.86 Å (4 O), Zn at 1.98 Å (4 O)", "moved_from_there_Å": 0.5, "initial-state_shift_in_r²SCAN_eV": -0.1, "of_which_the_change_from_the_perfect_film_eV": -0.66, "absorption_in_the_perfect_film": {"cross-section_in_Mb_at_every_0.5_eV_from_528_eV": {"r²SCAN, whole hole": "0.00 0.00 0.00 0.00 0.00 0.00 0.00 0.01 0.05 0.15 0.34 0.56 0.87 1.14 1.23 1.28 1.19 1.07 0.88 0.78 0.77 0.67 0.56 0.51 0.48 0.49 0.49 0.47 0.44 0.39 0.34 0.32 0.31 0.31 0.33 0.32 0.32 0.32 0.33 0.33 0.33", "r²SCAN, half a hole": "0.00 0.00 0.00 0.00 0.00 0.00 0.01 0.03 0.07 0.16 0.27 0.43 0.63 0.81 1.05 1.24 1.30 1.28 1.19 1.11 1.05 0.92 0.79 0.68 0.66 0.66 0.64 0.63 0.58 0.49 0.44 0.41 0.39 0.40 0.39 0.38 0.37 0.37 0.38 0.37 0.36", "LAK, whole hole": "0.00 0.00 0.00 0.00 0.00 0.00 0.00 0.02 0.07 0.18 0.37 0.60 0.92 1.16 1.22 1.21 1.11 1.02 0.86 0.75 0.72 0.63 0.53 0.50 0.46 0.48 0.48 0.45 0.43 0.37 0.32 0.30 0.30 0.30 0.32 0.31 0.31 0.32 0.33 0.33 0.33"}, "peaks_in_eV_(and_Mb)": {"r²SCAN, whole hole": "535.4 (1.28)", "r²SCAN, half a hole": "536.1 (1.31)", "LAK, whole hole": "535.2 (1.23)"}, "edge_eV": {"r²SCAN, whole hole": 532.78, "r²SCAN, half a hole": 532.91, "LAK, whole hole": 532.7}, "mean_energy_eV": {"r²SCAN, whole hole": 538.59, "r²SCAN, half a hole": 539.02, "LAK, whole hole": 538.52}}, "absorption_with_the_defect": {"cross-section_in_Mb_at_every_0.5_eV_from_528_eV": {"r²SCAN, whole hole": "0.00 0.00 0.00 0.00 0.00 0.00 0.01 0.03 0.08 0.20 0.34 0.53 0.64 0.71 0.96 1.13 1.11 1.11 1.19 1.22 1.06 0.77 0.55 0.47 0.46 0.42 0.37 0.35 0.36 0.39 0.44 0.46 0.43 0.41 0.44 0.44 0.39 0.36 0.36 0.35 0.35", "r²SCAN, half a hole": "0.00 0.00 0.00 0.00 0.00 0.01 0.02 0.06 0.12 0.20 0.32 0.42 0.46 0.57 0.76 0.88 0.96 1.12 1.39 1.59 1.48 1.08 0.80 0.71 0.64 0.56 0.50 0.47 0.45 0.49 0.57 0.57 0.51 0.53 0.56 0.51 0.45 0.43 0.41 0.40 0.41", "LAK, whole hole": "0.00 0.00 0.00 0.00 0.00 0.00 0.01 0.03 0.10 0.21 0.36 0.54 0.63 0.73 0.98 1.10 1.06 1.07 1.16 1.19 1.01 0.72 0.51 0.44 0.44 0.41 0.35 0.34 0.36 0.39 0.43 0.44 0.42 0.41 0.43 0.43 0.38 0.35 0.35 0.35 0.35"}, "peaks_in_eV_(and_Mb)": {"r²SCAN, whole hole": "537.3 (1.23), 543.4 (0.46), 545.3 (0.45)", "r²SCAN, half a hole": "537.6 (1.61), 543.2 (0.58), 544.9 (0.56)", "LAK, whole hole": "535.5 (1.10), 537.3 (1.20), 543.4 (0.45)"}, "edge_eV": {"r²SCAN, whole hole": 532.7, "r²SCAN, half a hole": 532.74, "LAK, whole hole": 532.65}, "mean_energy_eV": {"r²SCAN, whole hole": 538.95, "r²SCAN, half a hole": 539.39, "LAK, whole hole": 538.92}}, "change_from_the_perfect_film_eV": {"edge": {"r²SCAN, whole hole": -0.08, "r²SCAN, half a hole": -0.17, "LAK, whole hole": -0.05}, "mean energy": {"r²SCAN, whole hole": 0.37, "r²SCAN, half a hole": 0.37, "LAK, whole hole": 0.39}}, "run_times": ["r²SCAN ground state, with core levels and field gradients, in VASP, 2 runs (161 to 162 atoms): 724 to 813 s each on 16 vCPUs (AMD EPYC).", "r²SCAN single point with a core hole, and its absorption at that density, in VASP, 2 runs (161 to 162 atoms): 2,044 to 2,738 s each on 16 vCPUs (AMD EPYC).", "r²SCAN single point with half a core hole, and its absorption at that density, in VASP, 2 runs (161 to 162 atoms): 2,258 to 2,774 s each on 16 vCPUs (AMD EPYC).", "LAK single point with a core hole, and its absorption at that density, in VASP, 2 runs (161 to 162 atoms): 1,458 to 2,095 s each on 16 vCPUs (AMD EPYC, Intel Xeon).", "LAK ground state, with core levels and field gradients, in VASP, 2 runs (161 to 162 atoms): 758 to 1,160 s each on 16 vCPUs (AMD EPYC, Intel Xeon)."]}